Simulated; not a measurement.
{"formula": "PdAlCrO6", "space_group": "P4_2nm", "property": "refractive index and optical absorption", "method": {"name": "r²SCAN by independent particles, moved to HSE06's gap, without excitons, local fields, phonons or spin–orbit coupling", "program": "dft"}, "notes": ["Optical spectrum by independent particles, in the DFT code with r²SCAN, without excitons, local fields, phonons or spin–orbit coupling. Every transition is moved up by 0.79 eV, which makes the least direct gap 0.90 eV, as in HSE06. That is also its band gap.", "HSE06 can hold up moments and open a false gap in a compound that is really a metal, as many with one d electron or a mixed valence are.", "The remaining notes are on the crystal's structure and ground state.", "r²SCAN can choose the wrong magnetic order, or give one to a crystal that really has none."], "caution": "Some of these results are doubtful; see the notes after them.", "structure": {"cell": {"a": 4.425, "c": 8.781}, "sites": [["Pd", "2a", 0, 0, 0], ["Al", "2a", 0, 0, 0.3319], ["Cr", "2a", 0, 0, 0.6645], ["O", "4c", 0.1863, 0.1863, 0.5001], ["O", "4c", 0.2014, 0.2014, 0.1737], ["O", "4c", 0.1974, 0.1974, 0.8233]], "relaxed_in": "r²SCAN", "starting_structure": "a calculated one from the Alexandria database"}, "values": {"refractive_index_at_589_nm": null, "onset_of_direct_absorption_at_1_per_μm_eV": null}, "ground_state": {"method": "r²SCAN", "program": "dft", "energy_above_hull_meV_per_atom": 51, "magnetic_order": "antiferromagnetic"}, "notes_on_the_results": {"notes": ["The unshifted direct gap is under 0.15 eV. The dipoles grow as one over that gap, and a shift doesn't shrink them, so the absorption near the edge can be far too high. So none of the figures in these notes is given as a value.", "The transition across r²SCAN's least direct gap, at M, is weak: its Kane energy 2|p|²/m is 0.19 eV, as a mean over polarisations (0.28 across c and 0.00 along c). No transition at that point up to 3.0 eV higher has a mean Kane energy of 1 eV. But absorption is strong just above that gap, from transitions at other k-points, so this one doesn't describe the edge, which is given no Kane energy.", "Averaged over polarisations, absorption reaches 1 per μm (10⁴ cm⁻¹) at 0.90 eV, which is at the band gap of 0.90 eV, and 10 per μm at 0.92 eV. At 589 nm (2.10 eV) it is 40 per μm.", "Some polarisation reaches 1 per μm at 0.90 eV, and at 1.17 eV all of them do, a spread of 0.27 eV. By axis, it is first reached at 0.90 eV across c and 1.17 eV along c.", "Up to 8 eV, the mean ε₂ has peaks of 10 at 1.0 eV, 12 at 2.0 eV, 9.7 at 3.7 eV and 7.7 at 6.0 eV.", "With the ions held, the mean permittivity is 13.55 in the static limit, for a long-wave index of 3.68 and a birefringence of 0.286. At 589 nm the mean refractive index is 3.34 (3.15 across c and 3.70 along c), with a birefringence of 0.550. That photon's energy lies above the direct gap, so the index there is the real part of a complex one, and can change fast with the wavelength. The mean index doesn't rise from 656 nm to 486, where it is 3.81 and 3.11, so it has no Abbe number.", "Sunlight (AM1.5G) offers 52.1 mA/cm² above the band gap of 0.90 eV, of which a film 500 nm thick on a mirror, with no reflection at its front, absorbs 52.1. With only the radiative loss of a perfect absorber with that gap, the film's efficiency would be 29.6%.", "The shift exceeds the gap that it corrects, so the strength of the absorption near the edge is uncertain. In a magnet one shift for all transitions is crude, and those within an ion's own shell, which colour many such crystals, are missing.", "The remaining notes are on the crystal's structure and ground state.", "Without a U, the gap in r²SCAN of a compound with moments on an open d shell can be several times too narrow."], "on_the_method": {"known_error": "Our tests don't cover a spectrum that fails its checks."}}, "run_times": {"this_property": ["HSE06 single point with band energies, 2 runs (18 atoms, 75 k-points, bands at 5 k-points, spin-polarised): 69 to 90 s each on 16 vCPUs (AMD EPYC).", "PBEsol+U single point, 6 runs (18 atoms, 18 k-points, spin-polarised): 9 to 14 s each on 4 vCPUs (AMD EPYC), summing to 71 s.", "PBEsol+U search for the lowest filling of the orbitals (18 atoms, 18 k-points, spin-polarised, light settings): 37 s on 4 vCPUs (AMD EPYC).", "HSE06 single point with band energies (18 atoms, 75 k-points, bands at 5 k-points, spin-polarised): 3.4 min on 16 vCPUs (AMD EPYC).", "r²SCAN single point with independent-particle optics, 2 runs (18 atoms, 512 k-points, spin-polarised): 71 s (1 k-point for the optics, 41 empty bands) and 14 min (64 empty bands) on 16 vCPUs (AMD EPYC).", "Together these used 5.9 vCPU-hours."]}}